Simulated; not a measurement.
{"formula": "Y8RhGa2", "space_group": "C2/m", "property": "optical response and colour of a metal", "method": {"name": "r²SCAN", "program": "dft", "known_error": "In our tests on 21 metals, its reflectance near 633 nm missed the measured one by 4 percentage points in the median, but by 19 to 28 in copper, TiN and AuAl₂, and in an earlier test by 38 in VN."}, "notes": ["The spectrum is that of independent particles, without local fields or spin–orbit coupling. The free electrons' damping isn't calculated, but taken as 0.1 eV. The transitions between bands are smeared by 0.1 eV, and their lifetimes, which would smooth peaks and dips, are left out.", "A reflectance is a flat surface's at normal incidence, and the colour is that of its mirror reflection in daylight. They and ε are means over polarisations. The film is free-standing and has that mean ε, and the sunlight is AM1.5G. The sphere is far smaller than the wavelength, and a value for a range is a mean over photon energy. The dip is the lowest clear local minimum from 390 to 750 nm, and its place is only rough.", "The lowest plasmon is taken as the first energy at which ε₁ rises through zero with an ε₂ under 2, or under 5 if that zero is sharp. The strongest peak of energy loss can lie far higher. Over 8 eV ε₁ often grazes zero, so the plasmon can be many eV wide, and another zero could have counted. Its energy hasn't been tested against measurement."], "values": {"unscreened_plasma_energy_of_free_electrons_eV": 1.79, "least_unscreened_plasma_energy_over_polarisations_eV": 1.65, "polarisation_of_plasmon_and_onset": "in the direction in which the crystal conducts best", "lowest_plasmon_eV": 12.51, "interband_onset_eV": null, "reflectance_percent": {"450 nm": 46, "550 nm": 52, "633 nm": 54, "650 nm": 55}, "permittivity_at_633_nm": {"ε1": -1.6, "ε2": 18}, "dip_in_reflectance": {"wavelength_nm": 410, "reflectance_percent": 45}, "interband_ε2": {"0.5 eV": 56, "0.75 eV": 44, "1 eV": 37, "1.25 eV": 27, "1.5 eV": 24, "2 eV": 18, "3 eV": 11, "5 eV": 5.5}, "plasmonic_quality_−ε1/ε2_at_633_nm": 0.09, "colour_CIELAB": {"L*": 77, "a*": 0, "b*": 6, "C*": 6}, "sunlight_absorbed_by_an_opaque_piece_percent": 45, "daylight_through_a_10_nm_film_percent": 29, "width_of_hyperbolic_range_eV": 0.0, "absorption_of_a_small_sphere_in_water_um2_per_um3": {"400 to 700 nm": 19, "700 to 1350 nm": 5.4}, "mean_interband_ε2_from_800_to_2500_nm": 36}, "structure": {"cell": {"a": 18.713, "b": 4.91, "c": 6.613, "beta": 103.51}, "sites": [["Y", "4i", 0.0887, 0, 0.4546], ["Y", "4i", 0.1538, 0, 0.9864], ["Y", "4i", 0.2883, 0, 0.6709], ["Y", "4i", 0.4739, 0, 0.2115], ["Rh", "2a", 0, 0, 0], ["Ga", "4i", 0.3157, 0, 0.2456]], "relaxed_in": "r²SCAN", "starting_structure": "a calculated one from the Alexandria database"}, "ground_state": {"method": "r²SCAN", "program": "dft", "energy_above_hull_meV_per_atom": 80, "magnetic_order": "none"}, "notes_on_the_results": {"notes": ["The free electrons' plasma energy is 1.79 eV (1.9 at 49° from a, 1.8 at 36° from c and 1.6 along b). The plasmon is given for light polarised in the direction in which the crystal conducts best. That polarisation's ε₁ first rises through zero at 0.29 eV, but with an ε₂ of 82 that is too damped to count as a plasmon. The lowest zero that is sharp, or has little loss, is the plasmon at 12.51 eV.", "For light polarised in the direction in which the crystal conducts best, the ε₂ of the transitions between bands is already over 1 at 0.3 eV, the lowest energy that is looked at, so no onset is given. A clear window, in which it stays under 1 just above the plasmon, is looked for only where the plasmon lies under 5 eV.", "At 633 nm, by axis, ε is −4.9 + 19i at 21° from c, −1.1 + 16i at 35° from a and 1.3 + 21i along b. Depending on the polarisation, the reflectance runs from 51 to 58%, a contrast of 6 points by the unrounded values.", "The absorption of a small sphere of it in water has no strong, clear peak between 0.5 and 5 eV, but rises to 90 μm² per μm³ by 5 eV. The sphere's plasmon needs ε₁ near −3.5 and a small ε₂.", "From 0.78 eV to 2.03 eV, ε₁ is negative for one polarisation and positive for another, and that is the widest of several such stretches. But to count as hyperbolic it has to be larger in size than ε₂ in both, and no such range is 0.05 eV wide. Within that stretch it comes nearest at 0.98 eV, where ε is −7.8 + 39i nearly perpendicular to the bc plane and 7.2 + 37i along b."]}, "run_times": {"this_property": ["r²SCAN single point with independent-particle optics (11 atoms, 240 k-points, 120-point k-mesh for the optics, 192 bands, k·p interpolation between the k-points): 50 s on 16 vCPUs (AMD EPYC)."]}}